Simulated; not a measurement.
{"formula": "CaAs2O6", "space_group": "C2/c", "property": "effective masses", "method": {"name": "r²SCAN without spin–orbit coupling or phonons, as the bare bands' conductivity masses, averaged over each edge's carriers at 300 K", "program": "The DFT code and BoltzTraP2 26.3.1", "known_error": "In our tests against HSE06 with spin–orbit coupling, r²SCAN's mean masses were 8% off for the electrons of 12 semiconductors and 13% off for the holes of nine, which were mostly too light."}, "notes": ["A carrier's mass is the harmonic mean over directions.", "The distance to the next band is the least at one k-point, among the states within 0.1 eV of the edge.", "Values are capped at 50 mₑ. A heavier mass is only rough, and the interpolation's noise can make it far too light.", "The remaining notes are on the crystal's structure and ground state.", "The gap in r²SCAN is typically 20 to 30% too narrow, by our tests."], "values": {"electron_mass_mₑ": 0.47, "electron_masses_by_direction_mₑ": {"at 8° from c": 0.42, "along b": 0.44, "at 8° from the normal to the bc plane": 0.58}, "electron_density_of_states_mass_mₑ": 0.46, "effective_density_of_conduction_states_at_300_K_per_cm3": 7.9e+18, "conduction_bottom_at": "Γ", "distance_to_the_next_conduction_band_eV": 1.48, "hole_mass_mₑ": 2.0, "hole_masses_by_direction_mₑ": {"at 2° from a": 0.9, "at 2° from the normal to the ab plane": 2.4, "along b": "over 50"}, "hole_density_of_states_mass_mₑ": 3.2, "effective_density_of_valence_states_at_300_K_per_cm3": 1.4e+20, "valence_top_at": "Γ", "distance_to_the_next_valence_band_eV": 0.46}, "structure": {"cell": {"a": 7.088, "b": 17.163, "c": 4.909, "beta": 133.75}, "sites": [["Ca", "4e", 0, 0.1519, 0.25], ["As", "4e", 0, 0.5347, 0.25], ["As", "4e", 0, 0.6932, 0.25], ["O", "8f", 0.1767, 0.2675, 0.1775], ["O", "8f", 0.2002, 0.3813, 0.8175], ["O", "8f", 0.1996, 0.4662, 0.2597]], "relaxed_in": "r²SCAN", "starting_structure": "a guess, made by putting other elements into another crystal's structure, and relaxing or resizing it with learned potentials"}, "ground_state": {"method": "r²SCAN", "program": "dft", "energy_above_hull_meV_per_atom": 80, "magnetic_order": "none"}, "notes_on_the_results": {"notes": ["Holes, whose edge lies at Γ: 0.90 mₑ at 2° from a, 2.44 at 2° from the normal to the ab plane and 230 along b, with a harmonic mean of 1.96. Their density-of-states mass, with all bands and valleys, is 3.21 mₑ. At the edge's own wavevector, the next band lies 0.60 eV lower. Among the states within 0.1 eV of the edge, that vertical distance falls to about 0.46 eV.", "The remaining notes are on the crystal's structure and ground state.", "The crystal lies 80 meV per atom above another structure of this formula, one from the Materials Project in space group P-31m."]}, "run_times": {"this_property": ["r²SCAN single point with band energies, 6 runs (18 atoms, 48 k-points): from 8 s (bands at 82 k-points) to 29 s (bands at 320 k-points) on 16 vCPUs, summing to 1.7 min.", "BoltzTraP2, band interpolation and Boltzmann transport (18 atoms, 3 bands, 544 irreducible k-points): 26 s on 4 vCPUs (AMD EPYC).", "Together these used 29 vCPU-minutes."]}}